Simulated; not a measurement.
{"material": "amorphous SiO₂/largely crystalline HfO₂ with an oxide layer of 75% Al and 25% Y", "family": "dipole layers between amorphous silica and largely crystalline hafnia", "design": {"dopant": "Al", "codopant": "Y", "share": 25}, "added_cations_1e14_per_cm2": {"Al": 5.44, "Y": 1.81}, "method": "Learned potentials made this structure. NEP89 quenched the two films, and PET-MAD relaxed them, and then, with every mass set to 25 u, melted the middle of the stack at 5000 K, held it at 3200 K for 4.5 ps, cooled it to 1400 K in 9 ps and then to 100 K, and relaxed it. r²SCAN at 500 eV (PAW, Γ point, dipole correction) then relaxed it for up to 12 steps, towards 0.12 eV/Å. Atoms tagged 0 stayed where the potentials put them, and those tagged 2 moved as one body. The undoped stacks' and crystalline oxides' values were calculated beforehand in the DFT code, with the same PAW files. A threshold shift is the vacuum step of a blank, which is the same stack with a layer of HfO₂, less this stack's.", "check_against_measurements": "This method missed its check: for six elements, differences between mean shifts were 0.32 V off, where 0.25 was allowed and predicting no change gives 0.44. That supports a large change's direction, and not its size. The other quantities are unchecked. Measured with Al alone, in other stacks: +40 mV for each 10¹⁴/cm² (Suarez-Segovia et al., IEEE Electron Device Letters), and +0.12 V for 0.56 nm of its oxide (Zheng et al., IEEE Transactions on Electron Devices, 2022). Measured with Y alone, in other stacks: −0.14 V for 0.1 nm of its oxide, and −0.22 V for 0.7 nm (Zheng et al., IEEE Transactions on Electron Devices, 2022).", "limits": "There is no silicon channel, gate metal or fixed charge, and the layer was put at the interface by hand. The potentials have no explicit long-range electrostatics. PET-MAD's energies favour large dipoles more than r²SCAN's do, so it probably exaggerates differences between layers. The slab's free faces can set its gap. The melt's height is fixed by an assumed volume for each oxide, which the added thickness mostly repeats.", "note": "This is one small glass. Its step scatters from glass to glass by 0.6 to 1.2 V, depending on the layer, so only the mean of many is a prediction. A state's shares are as the DFT code divides it among the atoms, and another division would give other shares.", "zero_of_the_shifts": "The blank only adds HfO₂ to HfO₂, which should shift nothing, yet its vacuum step lies 0.26 ± 0.05 V from that of the stack with no layer, for an unknown cause. So the zero of these shifts is unsure by about that much, and those from the blank were mostly more negative than the measured ones. This layer's mean shift is negative from the blank and positive from the stack with no layer, so the calculation doesn't show which way it moves a threshold.", "threshold_shift_of_all_cells_V": {"mean": -0.074, "standard_error": 0.081, "cells": 128, "mean_from_the_stack_with_no_layer": 0.19}, "r2SCAN": {"vacuum_step_hafnia_less_silica_eV": -0.437, "slab_gap_eV": 3.686, "highest_filled_state_shares": {"O": 0.96, "Si": 0.0, "Hf": 0.04, "Al": 0.0, "Y": 0.0}, "lowest_empty_state_shares": {"O": 0.44, "Si": 0.0, "Hf": 0.52, "Al": 0.03, "Y": 0.01}, "threshold_shift_V": -0.902, "largest_force_left_eV_per_angstrom": 0.069, "dopants": {"Al": {"effective_coordination_number": 4.03, "oxygen_bond_angstrom": 1.782, "share_of_its_oxygens_on_Si": 0.41, "share_of_its_oxygens_on_Hf": 0.55}, "Y": {"effective_coordination_number": 5.16, "oxygen_bond_angstrom": 2.312, "share_of_its_oxygens_on_Si": 0.18, "share_of_its_oxygens_on_Hf": 0.73}}, "Si_O_Si_bridges": 44, "oxygens_on_one_Si": 8, "O_O_bonds": 0}, "structure_from_the_learned_potentials": {"cell_angstrom": [10.5, 10.5, 29.0], "elements": "O Si O O O O Si O O O Si O O O Si O O Si O Si O Si O O O Si O Si Si O Si Si O O O O Si O O O O O Si O O O O O Si Si Si Si O O O O O O O O Si O O Si Si Si O O Si O Si O Hf O O O Hf Hf Hf O O O Hf Hf O O O Hf Hf O O Hf O O O O Hf O O Hf Hf Hf O O O O O O Hf O Hf O O O O O Hf O Hf Hf O Hf O Hf O O O O O O Hf O Hf O O O O O Hf Hf O O O O O O Al Al Al O O O Y O O Y O Al O O O Al Al O", "tags": "10101111011001011011101010001011110111000010000100101010010000010110110022222221112212211212111112211222112221112121212121212121221122121211121111111111111111111111", "positions_angstrom": [[7.564, 4.429, 12.133], [9.276, 6.598, 8.89], [1.104, 10.098, 10.051], [2.996, 5.014, 5.173], [7.957, 2.049, 11.08], [10.109, 8.356, 11.292], [2.423, 5.409, 12.053], [4.238, 5.082, 17.32], [1.563, 6.036, 6.904], [8.532, 6.152, 10.254], [8.873, 5.186, 11.487], [9.256, 2.443, 7.458], [2.486, 1.594, 8.898], [0.096, 8.187, 13.875], [8.118, 1.306, 7.347], [9.181, 10.486, 9.935], [2.182, 4.217, 13.109], [5.619, 5.34, 8.444], [3.151, 0.177, 11.318], [2.561, 0.226, 9.812], [2.075, 4.878, 10.547], [3.418, 9.474, 7.427], [5.95, 2.296, 12.699], [8.483, 7.932, 8.372], [5.037, 10.132, 12.834], [4.455, 5.193, 5.876], [5.246, 6.572, 5.514], [1.819, 4.564, 6.241], [4.89, 1.283, 13.379], [4.248, 5.209, 7.534], [3.608, 9.42, 12.222], [0.95, 3.718, 10.334], [7.036, 4.531, 18.003], [3.975, 5.825, 12.211], [0.328, 7.123, 8.837], [6.235, 7.337, 12.066], [10.281, 9.96, 10.982], [1.484, 2.482, 11.277], [0.644, 3.569, 8.745], [4.739, 2.2, 7.59], [10.146, 8.079, 6.463], [4.772, 8.794, 6.852], [10.49, 7.382, 12.515], [6.522, 4.073, 7.925], [7.016, 1.912, 6.313], [3.622, 9.763, 9.03], [6.17, 6.789, 7.972], [6.845, 10.116, 10.946], [5.922, 2.996, 6.834], [5.887, 7.631, 6.599], [7.761, 0.693, 10.2], [8.675, 8.676, 6.946], [0.885, 2.101, 13.882], [8.685, 10.321, 6.995], [10.053, 4.184, 11.075], [0.257, 4.085, 6.138], [2.465, 3.141, 6.762], [9.314, 6.22, 12.678], [2.119, 8.528, 7.28], [7.323, 1.287, 8.761], [10.026, 3.853, 7.591], [3.101, 0.407, 6.694], [5.366, 3.873, 5.574], [4.915, 6.762, 11.279], [0.922, 7.451, 7.343], [7.476, 2.778, 12.415], [3.423, 1.895, 13.164], [9.201, 5.213, 7.991], [1.985, 2.612, 12.868], [5.272, 5.756, 10.016], [3.167, 1.871, 7.442], [7.318, 8.254, 6.109], [9.765, 2.458, 22.297], [8.41, 9.462, 23.758], [3.159, 5.957, 23.768], [8.41, 5.957, 23.759], [9.778, 5.956, 22.29], [7.108, 4.205, 23.396], [9.777, 9.459, 22.289], [9.703, 5.713, 20.084], [4.971, 10.267, 17.757], [3.401, 1.715, 17.147], [1.863, 7.707, 23.397], [7.115, 7.708, 23.389], [1.725, 6.574, 19.065], [8.351, 0.722, 21.807], [5.96, 2.46, 23.825], [8.642, 5.818, 16.937], [8.271, 7.858, 19.674], [3.101, 4.2, 21.816], [0.266, 5.838, 17.043], [1.855, 0.71, 23.404], [8.624, 7.185, 15.511], [4.152, 9.455, 20.191], [9.558, 7.798, 18.152], [4.664, 7.604, 17.867], [6.555, 1.006, 19.067], [0.707, 2.458, 23.827], [5.63, 4.205, 22.012], [8.15, 4.107, 19.753], [0.563, 4.888, 18.821], [4.525, 5.958, 22.295], [0.382, 4.205, 22.014], [5.97, 5.963, 23.817], [0.51, 9.132, 16.037], [7.17, 6.022, 20.1], [3.114, 7.71, 21.813], [5.629, 0.712, 22.013], [4.513, 2.459, 22.304], [1.287, 0.86, 19.022], [3.161, 0.295, 19.014], [4.395, 6.009, 20.096], [5.971, 9.456, 23.819], [7.982, 4.642, 15.494], [5.64, 7.709, 22.001], [2.702, 9.088, 13.491], [7.108, 0.71, 23.396], [8.467, 1.11, 18.284], [4.525, 9.459, 22.297], [8.774, 9.226, 15.303], [3.151, 2.461, 23.785], [3.296, 7.66, 19.7], [8.352, 4.199, 21.808], [0.925, 7.8, 17.472], [0.718, 5.961, 23.821], [2.044, 3.623, 18.853], [3.159, 9.461, 23.769], [4.431, 1.913, 19.598], [0.381, 0.712, 22.014], [3.1, 0.721, 21.818], [5.796, 5.93, 18.625], [2.308, 8.982, 18.432], [1.857, 4.205, 23.404], [8.402, 2.46, 23.776], [2.479, 7.377, 15.892], [0.392, 7.708, 22.004], [9.755, 2.698, 20.216], [8.365, 7.71, 21.803], [9.953, 0.816, 19.586], [3.784, 3.307, 18.238], [9.6, 9.431, 20.209], [0.717, 9.455, 23.82], [5.252, 1.087, 14.902], [9.394, 3.953, 17.947], [4.044, 8.179, 11.246], [9.228, 0.734, 15.254], [6.595, 9.12, 12.321], [4.065, 6.662, 16.325], [1.611, 8.498, 14.74], [1.424, 6.647, 12.323], [8.468, 2.469, 13.627], [6.917, 9.352, 19.269], [8.182, 2.54, 16.357], [7.679, 8.876, 13.641], [6.925, 2.596, 20.076], [7.14, 6.402, 14.125], [7.153, 7.206, 17.833], [6.161, 8.816, 17.655], [10.102, 0.232, 12.375], [7.21, 9.51, 16.426], [5.373, 6.695, 15.216], [4.936, 1.047, 16.548], [9.851, 1.335, 13.704], [6.193, 2.031, 17.297]]}, "structure_after_r2SCAN": {"cell_angstrom": [10.5, 10.5, 29.0], "elements": "O Si O O O O Si O O O Si O O O Si O O Si O Si O Si O O O Si O Si Si O Si Si O O O O Si O O O O O Si O O O O O Si Si Si Si O O O O O O O O Si O O Si Si Si O O Si O Si O Hf O O O Hf Hf Hf O O O Hf Hf O O O Hf Hf O O Hf O O O O Hf O O Hf Hf Hf O O O O O O Hf O Hf O O O O O Hf O Hf Hf O Hf O Hf O O O O O O Hf O Hf O O O O O Hf Hf O O O O O O Al Al Al O O O Y O O Y O Al O O O Al Al O", "tags": "10101111011001011011101010001011110111000010000100101010010000010110110022222221112212211212111112211222112221112121212121212121221122121211121111111111111111111111", "positions_angstrom": [[7.71, 4.443, 12.149], [9.276, 6.598, 8.89], [1.185, 10.08, 10.085], [2.996, 5.014, 5.173], [8.086, 2.096, 11.019], [10.159, 8.377, 11.294], [2.553, 5.414, 11.967], [4.588, 5.12, 17.295], [1.563, 6.036, 6.904], [8.597, 6.15, 10.275], [9.01, 5.202, 11.503], [9.256, 2.443, 7.458], [2.486, 1.594, 8.898], [0.345, 8.182, 13.843], [8.118, 1.306, 7.347], [9.278, 10.523, 9.893], [2.315, 4.238, 13.04], [5.619, 5.34, 8.444], [3.276, 0.202, 11.304], [2.611, 0.244, 9.833], [2.223, 4.837, 10.469], [3.418, 9.474, 7.427], [6.096, 2.316, 12.646], [8.483, 7.932, 8.372], [5.196, 10.162, 12.807], [4.455, 5.193, 5.876], [5.246, 6.572, 5.514], [1.819, 4.564, 6.241], [5.052, 1.306, 13.36], [4.248, 5.209, 7.534], [3.782, 9.448, 12.189], [1.053, 3.709, 10.314], [7.366, 4.514, 18.001], [4.085, 5.867, 12.184], [0.328, 7.123, 8.837], [6.387, 7.339, 12.073], [10.342, 9.974, 10.976], [1.6, 2.472, 11.254], [0.644, 3.569, 8.745], [4.739, 2.2, 7.59], [10.146, 8.079, 6.463], [4.772, 8.794, 6.852], [10.649, 7.403, 12.48], [6.522, 4.073, 7.925], [7.016, 1.912, 6.313], [3.622, 9.763, 9.03], [6.17, 6.789, 7.972], [6.988, 10.133, 10.97], [5.922, 2.996, 6.834], [5.887, 7.631, 6.599], [7.855, 0.719, 10.186], [8.675, 8.676, 6.946], [1.051, 2.119, 13.861], [8.685, 10.321, 6.995], [10.194, 4.21, 11.093], [0.257, 4.085, 6.138], [2.465, 3.141, 6.762], [9.483, 6.238, 12.675], [2.119, 8.528, 7.28], [7.323, 1.287, 8.761], [10.026, 3.853, 7.591], [3.101, 0.407, 6.694], [5.366, 3.873, 5.574], [5.064, 6.789, 11.283], [0.922, 7.451, 7.343], [7.624, 2.789, 12.387], [3.585, 1.925, 13.142], [9.201, 5.213, 7.991], [2.139, 2.629, 12.837], [5.362, 5.746, 10.024], [3.167, 1.871, 7.442], [7.318, 8.254, 6.109], [10.187, 2.506, 22.279], [8.832, 9.51, 23.739], [3.581, 6.006, 23.749], [8.831, 6.006, 23.741], [10.2, 6.005, 22.272], [7.53, 4.254, 23.378], [10.199, 9.507, 22.27], [10.117, 5.741, 20.07], [5.312, 10.281, 17.766], [3.735, 1.699, 17.133], [2.285, 7.756, 23.379], [7.536, 7.757, 23.37], [2.114, 6.584, 19.032], [8.773, 0.77, 21.789], [6.382, 2.508, 23.807], [9.01, 5.877, 16.935], [8.645, 7.912, 19.67], [3.523, 4.249, 21.798], [0.623, 5.881, 17.027], [2.277, 0.758, 23.386], [8.915, 7.224, 15.495], [4.533, 9.488, 20.17], [9.903, 7.801, 18.134], [5.007, 7.633, 17.848], [6.889, 1.038, 19.059], [1.129, 2.506, 23.808], [6.052, 4.254, 21.994], [8.528, 4.14, 19.752], [0.946, 4.901, 18.802], [4.947, 6.007, 22.276], [0.804, 4.254, 21.996], [6.392, 6.012, 23.799], [0.774, 9.13, 16.02], [7.572, 6.058, 20.059], [3.536, 7.758, 21.795], [6.051, 0.76, 21.994], [4.935, 2.508, 22.286], [1.626, 0.887, 19.016], [3.512, 0.335, 19.027], [4.81, 6.083, 20.089], [6.393, 9.505, 23.8], [8.314, 4.692, 15.503], [6.062, 7.758, 21.982], [2.899, 9.09, 13.46], [7.53, 0.759, 23.378], [8.816, 1.153, 18.264], [4.947, 9.508, 22.278], [9.035, 9.258, 15.275], [3.573, 2.509, 23.767], [3.662, 7.696, 19.695], [8.774, 4.247, 21.79], [1.283, 7.839, 17.482], [1.14, 6.01, 23.803], [2.44, 3.64, 18.791], [3.581, 9.509, 23.75], [4.821, 1.956, 19.562], [0.803, 0.761, 21.995], [3.522, 0.77, 21.8], [6.169, 5.962, 18.6], [2.659, 9.026, 18.435], [2.278, 4.254, 23.385], [8.824, 2.508, 23.758], [2.786, 7.42, 15.882], [0.814, 7.757, 21.986], [10.169, 2.766, 20.185], [8.787, 7.759, 21.785], [10.301, 0.868, 19.582], [4.171, 3.31, 18.165], [9.988, 9.467, 20.181], [1.139, 9.504, 23.802], [5.46, 1.11, 14.867], [9.745, 4.009, 17.931], [4.225, 8.219, 11.203], [9.463, 0.768, 15.248], [6.771, 9.115, 12.34], [4.374, 6.696, 16.33], [1.851, 8.49, 14.73], [1.548, 6.657, 12.162], [8.623, 2.465, 13.582], [7.28, 9.395, 19.256], [8.496, 2.608, 16.414], [7.893, 8.892, 13.63], [7.339, 2.601, 20.076], [7.412, 6.407, 14.155], [7.497, 7.253, 17.819], [6.489, 8.842, 17.664], [10.194, 0.262, 12.356], [7.488, 9.539, 16.403], [5.648, 6.725, 15.191], [5.267, 1.025, 16.531], [10.014, 1.364, 13.69], [6.497, 2.049, 17.271]]}, "run_times": ["melt and quench of 2 cells with the learned potential PET-MAD, 64 runs (164 atoms): 2,008 to 5,995 s each on 4 vCPUs (AMD EPYC, Intel Xeon).", "r²SCAN relaxation, 128 runs (164 atoms): 88 to 833 s each on 16 vCPUs (AMD EPYC, Intel Xeon).", "HSE06 single point, 4 runs (164 atoms): 411 to 614 s each on 16 vCPUs (AMD EPYC)."]}